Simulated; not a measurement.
{"formula": "ScCoH3", "space_group": "Cmcm", "property": "magnetic ground state among collinear orders", "method": {"name": "r²SCAN", "program": "dft", "known_error": "On insulators without a U in our tests, it told rightly whether a magnet has a net moment or is an antiferromagnet in 124 of 135, missed measured ordered moments by 0.4 μB on average, and gave an order to 9 of 22 that really have none. Its competing phases and elements may have used any of our builds. Put on one zero, their energies agreed within 0.13 meV per atom in nine of ten, but about one magnetic run in fifty ended in another state."}, "notes": ["The moments are spins alone, and a site's is that within a sphere whose radius is about 0.4 of its atom's shortest bond."], "caution": "Some of these results are doubtful; see the notes after them.", "values": {"magnetic_order": "antiferromagnetic", "kind_of_order_is_decided_in_this_method": true, "net_moment_μB_per_formula_unit": 0.0, "site_moments_μB": {"Co": [0.87, -0.87]}, "list_of_orders": [{"order": "the ground state's order (spins opposed in all of the Co–Co pairs at 2.71 Å, all at 3.44 Å and half at 4.49 Å)", "energy_meV_per_magnetic_atom": -115}, {"order": "spins opposed in half of the Co–Co pairs at 2.71 Å, all at 3.44 Å and half at 4.49 Å", "energy_meV_per_magnetic_atom": -92}, {"order": "spins opposed in none of the Co–Co pairs at 2.71 Å, all at 3.44 Å and half at 4.49 Å (0.6 μB on Co)", "energy_meV_per_magnetic_atom": -73}, {"order": "no moments", "energy_meV_per_magnetic_atom": 0}]}, "structure": {"cell": {"a": 3.481, "b": 10.449, "c": 4.286}, "sites": [["Sc", "4c", 0, 0.1288, 0.25], ["Co", "4c", 0, 0.4198, 0.25], ["H", "4c", 0, 0.9237, 0.25], ["H", "8f", 0, 0.3141, 0.5041]], "relaxed_in": "r²SCAN", "starting_structure": "a calculated one, made by putting other elements into a structure from the Materials Project or the Crystallography Open Database and relaxing it with the learned potential PET-OMat"}, "ground_state": {"method": "r²SCAN", "program": "dft", "energy_above_hull_meV_per_atom": 0}, "notes_on_the_results": {"notes": ["By their coarse meshes of k-points, the list's energies can be several meV off.", "Spins are opposed in all of the Co–Co pairs at 2.72 Å and in all at 3.48 Å. The spins form alternating (112) layers, 1.8 Å apart.", "This is the lowest state found from 12 collinear starts. The list's distances and energies, per Co, are from rougher runs with fewer k-points, on the structure to which parallel spins first relaxed. With the two compared states relaxed and with the full k-points, this state lies 98 meV per Co below parallel spins. The list leaves out further states, from +17.4 up. In the list, the state at 0 is a metal.", "Parallel spins gain 26 meV per Co over the state without moments, to which they first led, when they are relaxed from the opposed order's symmetrised structure, with the net moment held at 2 μB in the primitive cell. That shifts atoms by up to 0.07 Å, and the gain includes any tilts or other moves that come with it. The comparison of the orders is with that state.", "Calculated moments can open a gap as narrow as this crystal's in one that is really a metal, as r²SCAN's do in TaSe₂, though a real gap may also be wider."]}}